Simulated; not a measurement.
{"film": "amorphous In–Zn oxide (In:Zn = 1:1)", "defect": "one added H", "method": "Plane-wave PAW DFT in VASP 6.6.1, with the potentials In_d, Ga_d_GW, Zn, O and H, at 450 eV, in a periodic amorphous cell of about 72 metal atoms, made self-consistent at the one k-point (¼, ¼, ¼). Each run begins with a rough one in PBEsol, which in a charged cell gives a BRMIX warning, as it starts from neutral atoms. Every run is a single point at a structure that r²SCAN relaxed in our DFT code, in a cell that a learned potential had quenched. A defect's structure is a minimum from a search about one site. It needn't be the lowest there, nor its charge the stable one. The cell has one defect for about 100 O, and a uniform background cancels any charge. Its O are matched to the perfect film's by the least movement, which also names any vacant site, and a distance from the defect is from the nearest of that site and its H. r²SCAN and LAK are meta-GGAs, and HSE06 is a screened hybrid. A quadrupole coupling, as NMR sees it, is C_Q = eQV_zz/h, where V_zz is the largest principal value in size of the electric field gradient at the nucleus, with the atoms at rest and no spin. η is that tensor's asymmetry, from 0 to 1, and near 1 the sign of C_Q means little. Q is 2.85783 for ²H, −25.58 for ¹⁷O, 772 for ¹¹⁵In, 107 for ⁷¹Ga and 122 for ⁶⁷Zn, in mb (Pyykkö, Mol. Phys. 116, 1328, 2018), the last good to 8%. The cores are frozen, so their polarisation is left out. The atoms described are any H, any hydroxyl's O, the nearest metal to any H on metal and, where electrons are trapped, the nearby metal or pair of metals whose spheres gain most s electrons in r²SCAN. Beside an H, those must also match the metals that hold the electrons in our DFT code. If that leaves no O or no metal, the most changed one is added, which is that within 4 Å whose 1s level the defect moves most, up or down. In, Ga and Zn count as bonded to O within 2.65, 2.35 and 2.5 Å, and to H within 2.45, 2.2 and 2.25, and H to O within 1.3.", "film's_making": "The film is modelled by 7 cubic, periodic and stoichiometric cells of 162 atoms, with no surface and no hydrogen of their own. A learned potential cooled each from a melt, at 10 K/ps from 1,900 to 700 K, at no pressure. 5 more of this film's cells were dropped for beginning to crystallise. r²SCAN relaxed the cells to zero pressure, though a cube keeps a shear stress of about 1 GPa, and aged them: it put a vacancy (neutral, and +2) or a proton at each O, or a hydride beside each metal atom, relaxed, undid that and relaxed again, and kept any form that was over 0.04 eV lower with no O–O or metal–metal bond. A wider search can still find lower ones. A sputtered or ALD film isn't made so, and its structure may differ.", "known_errors": "Against PySCF's r²SCAN with all electrons in 11 small molecules, the gradients at In, Ga and Zn were on average 10 to 12% too small with the usual potentials, and 2 to 4% with semicore ones, which free the next s and p shells. With either they were about 4% too small at O, and 3% too large at H. In four cells of amorphous InGaZnO₄, semicore potentials raised In's by 10%, Ga's by 9% and Zn's by 4%. No value here is corrected for that. In five defects' cells with the usual potentials, a cutoff of 600 eV or four k-points moved an element's in r²SCAN by under 1% on average. No larger cell was tried, and no second code has repeated a film.", "lab_check": "Against seven measured couplings of Zn, Ga and O in crystalline oxides and hydroxides, r²SCAN's median miss was 20%, which misses our bar of 15%, LAK's 20% and HSE06's 18%. r²SCAN's were 20 to 26% too small at three Ga, 43% at the one Zn, and up to 17% too large at three O. With semicore potentials, which we tried afterwards, its median miss was 18%. We found none at In or H, or in a film.", "series": "Quadrupole couplings: added H atoms in amorphous In–Zn oxide (In:Zn = 1:1)", "cell": {"name": "cell 7, site 147", "atoms_with_no_defect": "In36 Zn36 O90", "side_Å": 12.81, "film's_density_g/cm³": 6.32}, "charge": "−1", "hydrogen_is": "H on metal", "atoms_within_4_Å_of_the_defect_or_described_below,_by_their_numbers_in_this_cell,_xyz_in_Å": "H 162: 0.00 0.00 0.00; Zn 54: -1.33 -0.61 0.67; In 0: 2.00 -0.29 0.27; O 103: 1.36 -0.71 -1.93; O 127: 1.04 0.45 2.40; O 147: -0.92 1.39 -2.08; In 2: 0.68 2.31 -1.17; Zn 69: -0.30 1.75 2.04; Zn 37: -0.39 -0.25 -2.81; O 132: -2.38 0.91 1.47; O 102: -0.60 2.85 0.49; O 89: 1.60 -2.48 0.18; O 87: 2.25 1.95 0.21; O 148: -1.05 -1.78 2.24; O 104: -2.33 -2.15 -0.09; Zn 61: 0.57 -2.85 1.78; In 6: 1.27 -2.80 -1.88; O 134: 3.26 -0.95 1.83; Zn 56: -2.61 2.77 0.78; Zn 52: -2.68 1.99 -2.03; In 35: -0.06 -0.64 3.87; O 116: 2.44 1.78 -2.55", "about_this_form": ["This form came from a search for H on metal, which usually isn't the lowest at this charge: in r²SCAN a hydroxyl beside a metal–metal bond is often lower.", "The film doesn't go back once this defect is undone, so its changes include a lasting rearrangement."], "nuclei": [{"nucleus": "²H of atom 162", "is": "an H on metal", "neighbours_(and_how_many_O_each_metal_has)": "Zn at 1.61 Å (3 O), In at 2.04 Å (6 O); nearest O at 2.47 and 2.65 Å", "C_Q_MHz": {"r²SCAN": 0.067, "LAK": 0.069, "HSE06": 0.069}, "η": {"r²SCAN": 0.21, "LAK": 0.21, "HSE06": 0.21}}, {"nucleus": "¹⁷O of atom 132", "is": "the most changed O within 4 Å", "neighbours_(and_how_many_O_each_metal_has)": "Zn at 1.99 Å (4 O), Zn at 2.01 Å (3 O), In at 2.10 Å (4 O), Zn at 2.32 Å (4 O)", "from_the_defect_Å": 2.94, "in_the_perfect_film": "Zn at 1.94 Å (4 O), Zn at 1.94 Å (4 O), In at 2.04 Å (6 O)", "moved_from_there_Å": 0.31, "in_the_perfect_film_in_r²SCAN": {"C_Q_MHz": 4.82, "η": 0.22}, "C_Q_MHz": {"r²SCAN": 3.83, "LAK": 3.57, "HSE06": 4.01}, "η": {"r²SCAN": 0.35, "LAK": 0.33, "HSE06": 0.4}}, {"nucleus": "⁶⁷Zn of atom 54", "is": "the nearest metal to an H on metal", "neighbours": "O at 1.98, 1.99 and 2.01 Å; H at 1.61 Å; nearest metal Zn at 2.92 Å", "from_the_defect_Å": 1.61, "in_the_perfect_film": "O at 1.92, 1.94, 2.02 and 2.03 Å; nearest metal Zn at 2.92 Å", "moved_from_there_Å": 0.28, "in_the_perfect_film_in_r²SCAN": {"C_Q_MHz": 20.4, "η": 0.14}, "C_Q_MHz": {"r²SCAN": -13.1, "LAK": -13.5, "HSE06": -13.7}, "η": {"r²SCAN": 0.69, "LAK": 0.71, "HSE06": 0.69}}], "other_atoms_within_4_Å": {"columns": "the atom (and its neighbours), its distance from the defect in Å, C_Q in MHz in the perfect film in r²SCAN, the same here in r²SCAN, LAK and HSE06, and η here in r²SCAN", "rows": ["In 0 (6 O and 1 H, was 6 O) 2.04 170 -114 -114 -117 0.88", "O 103 (In2Zn2) 2.47 -1.03 -1.33 -1.30 -1.37 0.84", "O 127 (In2Zn2, was InZn2) 2.65 4.35 2.62 2.46 2.77 0.81", "O 147 (InZn2) 2.67 5.16 5.41 5.03 5.61 0.47", "In 2 (5 O) 2.68 -182 -159 -159 -168 0.98", "Zn 69 (4 O) 2.70 24.7 32.7 33.5 33.3 0.68", "Zn 37 (4 O) 2.84 25.6 22.5 23.0 22.9 0.74", "O 102 (InZn3) 2.95 -1.01 -1.59 -1.51 -1.65 0.66", "O 89 (In3Zn) 2.95 -2.53 -2.33 -2.20 -2.41 0.26", "O 87 (In3Zn) 2.98 -2.39 -2.23 -2.13 -2.33 0.67", "O 148 (InZn3) 3.05 -2.99 -1.75 -1.65 -1.85 0.40", "O 104 (In2Zn2) 3.17 -2.71 -2.28 -2.14 -2.40 0.78", "Zn 61 (4 O) 3.41 -15.5 13.6 14.0 13.8 0.80", "In 6 (5 O) 3.60 -230 -213 -212 -224 0.64", "O 134 (In3Zn) 3.85 -1.79 -2.32 -2.19 -2.48 0.24", "Zn 56 (4 O) 3.88 27.7 26.4 26.9 26.8 0.21", "Zn 52 (4 O) 3.91 -19.6 -21.6 -22.0 -22.8 0.63", "In 35 (5 O) 3.93 229 183 181 194 0.93", "O 116 (In2Zn2) 3.95 2.55 2.49 2.45 2.56 0.74"]}, "run_times": ["r²SCAN ground state, with core levels and field gradients, in VASP, 2 runs (162 to 163 atoms): 746 to 801 s each on 16 vCPUs (AMD EPYC).", "LAK ground state, with core levels and field gradients, in VASP (163 atoms): 725 s on 16 vCPUs (AMD EPYC).", "HSE06 ground state, with core levels and field gradients, in VASP (163 atoms): 2,151 s on 16 vCPUs (AMD EPYC)."]}